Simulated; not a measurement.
{"reaction": "AlHMe2 + HF → AlMe2F + H2", "what": "Exchange of H in hydridodimethylaluminium (DMAH) with HF, in the gas", "ligands": {"Me": "methyl"}, "about": "Each species is calculated as one uncharged molecule in vacuum, in its lowest form found, whatever its form in a real solid, liquid or vapour. Molecules are chosen to fill series, and some have never been made.", "series": ["Exchange of X in AlMe2X with HF, in the gas", "Exchange of H in AlHMe2 with a co-reactant, in the gas"], "method": {"program": "The DFT code, in Gaussian basis sets, with all electrons and scalar relativity (X2C).", "structures": "Shapes, conformers and spins were searched with the learned potential OrbMol-v2. The lowest few of each spin were then relaxed in PBE0-D3(BJ), which also gave the harmonic vibrations. That used x2c-TZVPPall on C and H, and the energies' basis on other atoms.", "energies": "Single points on those structures, each with a search for lower electronic states, in x2c-TZVPPall (quadruple zeta from K on) with added diffuse functions, and with no counterpoise correction. Open shells are unrestricted, and so is a singlet where that lowers it. Each species has the spin that is lowest in ωB97M-V, which is the main method. ωB97M(2) is a double hybrid.", "CCSD(T)": "On restricted Hartree–Fock orbitals, in x2c-TZVPPall, plus MP2's change on going to x2c-QZVPPall with added diffuse functions. Hf to Hg instead have cc-pwCVTZ-PP and cc-pwCVQZ-PP, with core potentials. The valence is correlated, with any shells just under it, and the rest is frozen. It isn't extrapolated to a complete basis.", "thermal_terms": "An ideal gas at 1 bar, of rigid rotors with PBE0-D3(BJ)'s unscaled harmonic vibrations. The entropy of modes under about 100 cm⁻¹ is damped by Grimme's formula. Only one conformer counts, so entropies and free energies of floppy molecules are rough. All the methods share these terms, and the spin–orbit shift.", "charges_and_bond_orders": "Intrinsic charges and spin populations come from the DFT code's own form of intrinsic atomic orbitals, and bond orders are Wiberg–Mayer indices in similar orbitals.", "spin_orbit_coupling": "Only degenerate radicals' first-order lowering is counted, from their PBE0 orbitals, or for a free atom from the DFT code's built-in PBE atom."}, "check_against_measurements": "On 30 measured exchange enthalpies (nearly all the mean, per ligand, of replacing all of a centre's halides, methyls or hydrides with HF or water), ωB97M-V is off by a mean of 5 kJ/mol (11%), and passes the marks that were set beforehand. Its changes between like molecules are 19% off, and 58 of the 58 clear ones have the right sign. The other methods' mean errors are PBE0-D3(BJ) 15% on 32, r²SCAN-D4 10% on 32, ωB97M(2) 9.7%, CCSD(T) 7.6%. Cases that the two ωB97M functionals were probably fitted to don't count for those.", "check_of_the_search": "Of 139 random reactions that were searched again, with 2.5 times the effort and other random starts, 0 of 263 species and 2 of 32 saddles came out over 4 kJ/mol lower. The largest fall in a barrier was 41 kJ/mol (13%). The reaction enthalpies moved by a mean of 0.1 kJ/mol (0.04%). That leaves out 1 whose repeat hadn't ended.", "products_less_reactants": {"enthalpy_at_298_K_kJ_per_mol": {"ωB97M-V": -182.3, "PBE0-D3(BJ)": -174.1, "r²SCAN-D4": -190.2, "ωB97M(2)": -181.3, "CCSD(T)": -184.8}, "agreement": "The 5 values agree on its sign. They span 16 kJ/mol, or 9% of ωB97M-V's.", "its_parts_kJ_per_mol": {"ωB97M-V electronic energy": -176.1, "spin–orbit shift": 0.0, "PBE0-D3(BJ) zero-point energy": -8.0, "heating to 298 K": 1.9}, "PBE0-D3(BJ)_entropy_at_298_K_J_per_mol_K": -14, "ωB97M-V_Gibbs_energy_at_1_bar_kJ_per_mol": {"298 K": -178, "500 K": -176, "700 K": -174}, "D3(BJ)_dispersion's_part_of_PBE0's_value_kJ_per_mol": -0.3}, "barrier": {"path": "One step, in the reactant's spin, in which one molecule of the co-reactant binds to the centre, and passes a hydrogen to the leaving ligand's donor atom. No other mechanism was searched, and one may be faster. Any complex of the two reactants isn't calculated here. Where a Lewis acid meets a base such as NH3 or H2O, the barrier from their complex can be higher by 100 kJ/mol or more.", "search": "It's the lowest found in 16 tries with the learned potential OrbMol-v2, refined in ωB97M-V. It was followed downhill to both sides in ωB97M-V too. ", "check_against_measurements": "This kind of step is unchecked, as the check had no such case. A check on 9 measured activation energies (of β-hydride elimination from alkyls of B, Al and Ga, and of the decay of SiH4, Si2H6 and GeH4) missed its marks, as only 5 gave a saddle in PBE0. With ωB97M-V added for such saddles, 9 of the same cases give one, and ωB97M-V is off by a mean of 10 kJ/mol (6.3%), and most on Si2H6, whose saddle lies under its products. Its changes between like molecules are 83% off, and too few are clear for a verdict.", "notes": ["PBE0-D3(BJ) gave no saddle here that could be followed down to both sides, so for this barrier the structures and vibrations of the saddle and the reactants are ωB97M-V's.", "The saddle lies below the separate reactants, which first bind to each other."], "from_the_separate_reactants_to_the_saddle_without_tunnelling": {"enthalpy_at_298_K_kJ_per_mol": {"ωB97M-V": -39.8, "PBE0-D3(BJ)": -44.5, "r²SCAN-D4": -55.2, "ωB97M(2)": -35.5, "CCSD(T)": -34.0}, "agreement": "The 5 values agree on its sign. They span 21 kJ/mol, or 53% of ωB97M-V's.", "its_parts_kJ_per_mol": {"ωB97M-V electronic energy": -38.0, "spin–orbit shift": 0.0, "ωB97M-V zero-point energy": 4.1, "heating to 298 K": -5.9}, "ωB97M-V_entropy_at_298_K_J_per_mol_K": -141, "ωB97M-V_Gibbs_energy_at_1_bar_kJ_per_mol": {"298 K": 2, "500 K": 31, "700 K": 60}, "D3(BJ)_dispersion's_part_of_PBE0's_value_kJ_per_mol": -3.7}, "saddle_in_ωB97M-V_with_PBE0's_charges_and_orders": {"imaginary_wavenumber_cm⁻¹": 431, "breaking": [{"bond": "F–H", "length_Å": 1.033, "order": 0.49}, {"bond": "Al–H", "length_Å": 1.699, "order": 0.58}], "forming": [{"bond": "H–H", "length_Å": 1.266, "order": 0.22}, {"bond": "Al–F", "length_Å": 2.002, "order": 0.27}], "moving_hydrogen's_intrinsic_charge_e": 0.41, "centre's_intrinsic_charge_e": 1.13, "atoms_Å": "Al 0.000 0.000 0.000; H -1.083 -1.188 -0.548; C -0.562 0.911 1.620; H -1.639 1.078 1.645; H -0.072 1.883 1.721; H -0.302 0.334 2.510; C 1.831 -0.245 -0.598; H 2.367 -0.951 0.041; H 1.883 -0.628 -1.618; H 2.388 0.693 -0.567; F -1.059 0.739 -1.530; H -1.350 -0.234 -1.336"}}, "rates": {"method": "Transition-state theory for this one path, with no tunnelling or recrossing, for a free precursor molecule in 100 Pa of the co-reactant. It's capped where the step or its reverse would outrun the collisions of hard spheres 5 Å across. Where the two bind by over about 90 kJ/mol, most of the precursor can be held as their complex, and reacts more slowly than this. It's the forward rate alone, in the high-pressure limit, so a small molecule at a reactor's pressure can be far slower, and a surface far faster. The rates aren't checked against measurements, and an error of 10 kJ/mol changes one 8-fold at 300 °C. The methods share their entropies, whose error can be tenfold too, and isn't in the spread.", "200 °C": {"log10_of_the_rate_per_s": {"ωB97M-V": 7.0, "PBE0-D3(BJ)": 7.0, "r²SCAN-D4": 7.0, "ωB97M(2)": 6.5, "CCSD(T)": 6.3}, "spread_across_methods_in_powers_of_ten": 0.7, "at the cap that the reactants' meeting sets": ["PBE0-D3(BJ)", "r²SCAN-D4"], "in_ωB97M-V": {"set_by": "the saddle", "ΔH_kJ_per_mol": -41, "log10_of_the_prefactor_of_exp(−ΔH/RT)_per_s": 2.4}}, "300 °C": {"log10_of_the_rate_per_s": {"ωB97M-V": 6.3, "PBE0-D3(BJ)": 6.7, "r²SCAN-D4": 7.0, "ωB97M(2)": 5.9, "CCSD(T)": 5.7}, "spread_across_methods_in_powers_of_ten": 1.2, "at the cap that the reactants' meeting sets": ["r²SCAN-D4"], "in_ωB97M-V": {"set_by": "the saddle", "ΔH_kJ_per_mol": -42, "log10_of_the_prefactor_of_exp(−ΔH/RT)_per_s": 2.5}}, "400 °C": {"log10_of_the_rate_per_s": {"ωB97M-V": 5.8, "PBE0-D3(BJ)": 6.1, "r²SCAN-D4": 6.9, "ωB97M(2)": 5.4, "CCSD(T)": 5.3}, "spread_across_methods_in_powers_of_ten": 1.6, "at the cap that the reactants' meeting sets": ["r²SCAN-D4"], "in_ωB97M-V": {"set_by": "the saddle", "ΔH_kJ_per_mol": -42, "log10_of_the_prefactor_of_exp(−ΔH/RT)_per_s": 2.5}}}, "species": [{"species": "AlHMe2", "name": "hydridodimethylaluminium (DMAH)", "formula": "C2H7Al", "spin": "singlet", "starts_relaxed": {"by the learned potential": 16, "by DFT, until clearly higher": 1}, "in_PBE0-D3(BJ)": {"bonds_to_the_centre": [{"ligand": "H", "count": 1, "distances_Å": {"Al–H": 1.593}, "bond_order": 0.9, "relaxed_force_constant_N_per_m": 203, "ligand's_intrinsic_charge_e": -0.25}, {"ligand": "Me", "count": 2, "distances_Å": {"Al–C": 1.953}, "bond_order": 0.84, "relaxed_force_constant_N_per_m": 229, "ligand's_intrinsic_charge_e": -0.39}], "angles_degrees": {"C–Al–C": [121], "C–Al–H": [119, 120]}, "centre's_charge_e": {"intrinsic": 1.03, "Bader": 2.27}, "dipole_moment_D": 0.67, "highest_filled_level_eV": -7.76, "orbital_gap_eV": 6.87, "zero_point_energy_kJ_per_mol": 201.6, "entropy_at_298_K_J_per_mol_K": 316, "strongest_harmonic_infrared_bands_[cm⁻¹,km/mol]": [[710, 130], [740, 80], [776, 264], [1216, 54], [1884, 245]], "atoms_Å": "Al 0.000 0.000 0.000; H -1.112 -0.915 -0.681; C -0.494 1.126 1.518; H -1.527 1.475 1.458; H 0.158 1.996 1.629; H -0.413 0.551 2.447; C 1.837 -0.031 -0.665; H 2.546 -0.225 0.146; H 2.001 -0.779 -1.443; H 2.112 0.944 -1.080"}}, {"species": "HF", "name": "hydrogen fluoride", "formula": "HF", "smiles": "F", "spin": "singlet"}, {"species": "AlMe2F", "name": "fluorodimethylaluminium", "formula": "C2H6AlF", "spin": "singlet", "starts_relaxed": {"by the learned potential": 16, "by DFT, until clearly higher": 1}, "in_PBE0-D3(BJ)": {"bonds_to_the_centre": [{"ligand": "Me", "count": 2, "distances_Å": {"Al–C": 1.942}, "bond_order": 0.82, "relaxed_force_constant_N_per_m": 238, "ligand's_intrinsic_charge_e": -0.39}, {"ligand": "F", "count": 1, "distances_Å": {"Al–F": 1.659}, "bond_order": 0.66, "relaxed_force_constant_N_per_m": 427, "ligand's_intrinsic_charge_e": -0.61}], "angles_degrees": {"C–Al–C": [127], "C–Al–F": [116, 117]}, "centre's_charge_e": {"intrinsic": 1.38, "Bader": 2.37}, "dipole_moment_D": 1.95, "highest_filled_level_eV": -7.94, "orbital_gap_eV": 7.37, "zero_point_energy_kJ_per_mol": 192.0, "entropy_at_298_K_J_per_mol_K": 345, "strongest_harmonic_infrared_bands_[cm⁻¹,km/mol]": [[213, 22], [696, 85], [729, 139], [846, 193], [1222, 54]], "atoms_Å": "Al 0.000 0.000 0.000; C -1.895 0.129 -0.402; H -2.464 -0.635 0.134; H -2.076 -0.039 -1.468; H -2.312 1.106 -0.149; C 1.194 1.463 0.452; H 0.687 2.243 1.025; H 1.573 1.937 -0.460; H 2.062 1.124 1.020; F 0.666 -1.518 -0.082"}}, {"species": "H2", "name": "hydrogen", "formula": "H2", "smiles": "[H][H]", "spin": "singlet"}], "run_times": ["search over shapes, conformers and spins, with the learned potential OrbMol-v2, 4 runs (2 to 10 atoms): 10 to 26 s each on 4 vCPUs (AMD EPYC, Intel Xeon).", "PBE0-D3(BJ) relaxations and vibrations, in the DFT code, 4 runs (2 to 10 atoms): 3 to 23 s each on 4 vCPUs (AMD EPYC).", "single points in four functionals, with PBE0's charges and bond orders, in the DFT code, 7 runs (2 to 12 atoms): 6 to 33 s each on 4 vCPUs (AMD EPYC).", "CCSD(T) in a triple-zeta basis, and MP2 in a quadruple-zeta one, in the DFT code, 4 runs (10 to 12 atoms): 8 to 22 s each on 8 vCPUs (AMD EPYC).", "CCSD(T) in a triple-zeta basis, and MP2 in a quadruple-zeta one, in the DFT code, 3 runs (2 atoms): 3 s each on 4 vCPUs (AMD EPYC).", "search for the saddle point, with the learned potential OrbMol-v2 (12 atoms): 112 s on 4 vCPUs (AMD EPYC).", "PBE0-D3(BJ) saddle search and vibrations, in the DFT code (12 atoms): 155 s on 4 vCPUs (AMD EPYC).", "ωB97M-V saddle search, relaxations and vibrations, in the DFT code (12 atoms): 185 s on 8 vCPUs (AMD EPYC)."]}